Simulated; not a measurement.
{"formula": "Sr2CaWO6", "space_group": "P2_1/c", "property": "relaxed structure and ground state", "method": {"name": "r²SCAN", "program": "VASP 6.6.1", "in_general": "The crystal is relaxed with density functional theory in VASP, a plane-wave PAW code, using r²SCAN, a meta-GGA functional, with spin. DFT starts from a learned potential's guess (PET-MAD or PET-OMat) where that lies near the starting structure, and from the starting structure too where the guess goes far. A few collinear magnetic orders are tried wherever a moment survives, and the relaxation keeps the starting symmetry unless such an order lowers it. All this is at 0 K, for perfectly ordered crystals, without zero-point energy, spin–orbit coupling, a Hubbard U or long-range dispersion forces. VASP gives the energies, forces and stresses, and our own optimiser moves the atoms and the cell, with the stress corrected for the finite cutoff."}, "structure": {"cell": {"a": 5.76, "b": 5.874, "c": 10.027, "beta": 125.24}, "sites": [["Sr", "4e", 0.2391, 0.0424, 0.7486], ["Ca", "2a", 0, 0, 0], ["W", "2d", 0.5, 0, 0.5], ["O", "4e", 0.192, 0.188, 0.46], ["O", "4e", 0.2685, 0.7327, 0.4524], ["O", "4e", 0.3556, 0.0268, 0.2731]], "relaxed_in": "r²SCAN", "starting_structure": "a measured one from the Crystallography Open Database", "before_relaxation": {"space_group": "P2_1/c", "cell": {"a": 5.8, "b": 5.813, "c": 10.047, "beta": 125.23}, "sites": [["Sr", "4e", 0.2488, 0.0358, 0.7498], ["Ca", "2a", 0, 0, 0], ["W", "2d", 0.5, 0, 0.5], ["O", "4e", 0.181, 0.169, 0.458], ["O", "4e", 0.299, 0.717, 0.46], ["O", "4e", 0.355, 0.018, 0.276]]}}, "values": {"volume_Å3_per_atom": 13.85, "density_g_per_cm3": 5.94, "formation_energy_eV_per_atom": -3.068, "cohesive_energy_eV_per_atom": 6.12, "band_gap_eV": 3.59, "least_direct_gap_eV": 3.63, "magnetic_order": "none"}, "measured": ["Measured at 293 K: a = 5.800 Å, b = 5.813 Å, c = 10.047 Å and β = 125.23° (Madariaga et al., Acta Crystallographica B, 2010; COD 2104688). The relaxed volume is 0.1% larger. In the measured cell, the relaxed fractional coordinates put every atom within 0.18 Å of its measured place."], "notes_on_the_results": {"notes": ["Relaxed Sr₂CaWO₆: space group P2_1/c, 20 atoms in the primitive cell, 13.85 Å³ per atom, 5.94 g/cm³", "Neighbours: Sr has 8 O at 2.50 to 2.91 Å [2 more O at 3.33 to 3.39 Å]. Ca has 6 O (4 at 2.29 and 2 at 2.31 Å) [CaO₆ octahedron]. W has 6 O at 1.93 Å [WO₆ octahedron]. O1 has 1 W at 1.93 Å, 1 Ca at 2.29 Å and 3 Sr (1 at 2.53, 1 at 2.78 and 1 at 2.88 Å). O2 has 1 W at 1.93 Å, 1 Ca at 2.31 Å and 3 Sr (1 at 2.53, 1 at 2.75 and 1 at 2.91 Å). O3 has 1 W at 1.93 Å, 1 Ca at 2.29 Å and 2 Sr at 2.50 and 2.59 Å. The shortest Sr–Ca distance is 3.37 Å and Sr–W 3.39 Å.", "DFT ends in this structure both from the starting structure and from a learned potential's guess.", "Formation energy: −3.068 eV per atom, from fcc Sr (space group Fm-3m, ferromagnetic in r²SCAN, unlike the real metal; the moments lower it by about 8 meV per atom), fcc Ca (space group Fm-3m), bcc W (space group Im-3m) and O₂ molecules.", "Magnetism: no moments survive from a start with parallel spins.", "Band gap (r²SCAN): 3.59 eV, indirect, from a point near k = (0.02, 0.37, 0.21) to Γ. The least direct gap is 3.63 eV, at Γ. Here k is in the reciprocal axes of the conventional cell."]}, "run_times": {"this_calculation": ["VASP, r²SCAN single point, 2 runs (20 atoms, 24 k-points, spin-polarised, light settings): 7.3 to 7.5 min each on 4 vCPUs (AMD EPYC).", "VASP, r²SCAN single point (20 atoms, 72 k-points): 2.4 min on 16 vCPUs (Intel Xeon).", "The learned potential PET-OMat, finite-difference Hessian to precondition DFT's relaxation, 2 runs (20 atoms): 10 to 11 s each on 4 vCPUs (AMD EPYC).", "VASP, r²SCAN relaxation, 2 runs (20 atoms): 3.6 min (24 k-points, 2 steps) and 5.7 min (12 k-points, 5 steps) on 16 vCPUs (AMD EPYC).", "VASP, r²SCAN single point with band energies (20 atoms, 36 k-points, bands at 159 k-points): 11 min on 16 vCPUs (AMD EPYC).", "Together these used 7.0 vCPU-hours."]}}